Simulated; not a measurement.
{"material": "amorphous SiO₂/largely crystalline HfO₂ with an oxide layer of 50% Dy and 50% Ta", "family": "dipole layers between amorphous silica and largely crystalline hafnia", "design": {"dopant": "Ta", "codopant": "Dy", "share": 50}, "added_cations_1e14_per_cm2": {"Dy": 3.63, "Ta": 3.63}, "method": "Learned potentials made this structure. NEP89 quenched the two films, and PET-MAD relaxed them, and then, with every mass set to 25 u, melted the middle of the stack at 5000 K, held it at 3200 K for 4.5 ps, cooled it to 1400 K in 9 ps and then to 100 K, and relaxed it. r²SCAN in our DFT code at 500 eV (PAW, Γ point, dipole correction) then relaxed it for up to 12 steps, towards 0.12 eV/Å. Atoms tagged 0 stayed where the potentials put them, and those tagged 2 moved as one body. The undoped stacks' and crystalline oxides' values were calculated beforehand in our DFT code, with the same PAW files. A threshold shift is the vacuum step of a blank, which is the same stack with a layer of HfO₂, less this stack's. The learned potential is poor for open 4f shells, so it melted Y in place of Dy, and only the DFT relaxation tells the two apart. There Dy is trivalent, with its 4f electrons held in the core, so their levels are left out of the gap.", "check_against_measurements": "This method missed its check: for six elements, differences between mean shifts were 0.32 V off, where 0.25 was allowed and predicting no change gives 0.44. That supports a large change's direction, and not its size. The other quantities are unchecked. Measured with Dy alone, in other stacks: about −0.25 V from a 1 nm cap, of which an unknown share reached the interface (Van Elshocht et al., Journal of Vacuum Science and Technology B 27, 209, 2009).", "limits": "There is no silicon channel, gate metal or fixed charge, and the layer was put at the interface by hand. The potentials have no explicit long-range electrostatics. PET-MAD's energies favour large dipoles more than r²SCAN's do, so it probably exaggerates differences between layers. The slab's free faces can set its gap. The melt's height is fixed by an assumed volume for each oxide, which the added thickness mostly repeats.", "note": "This is one small glass. Its step scatters from glass to glass by 0.6 to 1.2 V, depending on the layer, so only the mean of many is a prediction. A state's shares are as our DFT code divides it among the atoms, and another division would give other shares.", "caution": "Some of these results are doubtful; see the notes after them.", "zero_of_the_shifts": "The blank only adds HfO₂ to HfO₂, which should shift nothing, yet its vacuum step lies 0.26 ± 0.05 V from that of the stack with no layer, for an unknown cause. So the zero of these shifts is unsure by about that much, and those from the blank were mostly more negative than the measured ones. This layer's mean shift is negative from the blank and positive from the stack with no layer, so the calculation doesn't show which way it moves a threshold.", "threshold_shift_of_all_cells_V": {"mean": -0.116, "standard_error": 0.074, "cells": 128, "mean_from_the_stack_with_no_layer": 0.149}, "r2SCAN": {"vacuum_step_hafnia_less_silica_eV": -1.054, "slab_gap_eV": 3.787, "highest_filled_state_shares": {"O": 0.95, "Si": 0.02, "Hf": 0.0, "Ta": 0.0, "Dy": 0.03}, "lowest_empty_state_shares": {"O": 0.34, "Si": 0.01, "Hf": 0.04, "Ta": 0.58, "Dy": 0.03}, "threshold_shift_V": -0.241, "largest_force_left_eV_per_angstrom": 0.11, "dopants": {"Dy": {"effective_coordination_number": 4.77, "oxygen_bond_angstrom": 2.24, "share_of_its_oxygens_on_Si": 0.56, "share_of_its_oxygens_on_Hf": 0.33}, "Ta": {"effective_coordination_number": 4.66, "oxygen_bond_angstrom": 1.921, "share_of_its_oxygens_on_Si": 0.3, "share_of_its_oxygens_on_Hf": 0.55}}, "Si_O_Si_bridges": 40, "oxygens_on_one_Si": 16, "O_O_bonds": 0}, "structure_from_the_learned_potentials": {"cell_angstrom": [10.5, 10.5, 29.0], "elements": "O O Si O O O O Si O O O Si O O O Si O Si Si O O O O O O O Si O Si Si O O O Si O O Si O Si O Si O O O O Si O O Si O Si O O O O Si O O Si O O Si Si O O Si Si O Si Si O O O O Hf O O O O O O O O O Hf Hf O Hf Hf O O Hf O Hf O O O Hf O Hf Hf O O O O O O Hf Hf O O O Hf Hf O O Hf O Hf O O Hf O O O Hf O O O O Hf Hf O Hf O O O Hf O O O O Hf Hf O Ta Dy O Dy Ta O O O O O O O O O Ta O O O Ta Dy O Dy O", "tags": "100010011000011001001011001001101010111110011001111100111000010011110011221211122212221211122112112121212221221112121211222212211112221121112121111111111111111111111111", "positions_angstrom": [[6.378, 9.161, 9.782], [10.329, 9.98, 5.368], [3.38, 1.358, 6.072], [6.757, 5.049, 8.265], [0.661, 9.23, 9.881], [6.169, 8.656, 5.568], [4.841, 9.188, 7.751], [1.242, 0.344, 13.113], [9.611, 3.693, 15.597], [3.032, 5.545, 5.143], [8.821, 7.913, 5.444], [7.364, 7.682, 6.112], [7.902, 3.769, 6.296], [8.085, 7.408, 10.235], [3.225, 2.365, 10.366], [0.332, 0.782, 6.187], [10.494, 8.426, 7.477], [4.165, 2.088, 9.052], [10.331, 9.633, 8.566], [9.469, 2.91, 8.293], [9.131, 5.123, 10.161], [4.723, 3.605, 8.893], [5.214, 5.203, 10.665], [5.324, 0.977, 9.294], [10.488, 4.592, 6.588], [1.016, 7.548, 5.178], [9.954, 3.852, 9.594], [3.54, 8.05, 5.806], [9.413, 3.357, 6.732], [3.357, 9.345, 11.684], [9.526, 6.304, 15.05], [0.295, 0.471, 7.79], [10.052, 2.876, 10.89], [10.304, 8.426, 5.846], [2.721, 0.105, 12.461], [1.853, 0.997, 5.751], [0.633, 8.547, 11.361], [0.962, 1.904, 12.768], [8.406, 9.449, 16.441], [8.059, 5.992, 12.509], [10.208, 2.866, 12.508], [9.912, 2.078, 5.864], [6.963, 6.157, 5.808], [6.884, 3.245, 10.405], [0.869, 4.524, 9.062], [3.625, 4.202, 5.91], [1.872, 6.428, 7.309], [2.233, 8.144, 11.572], [7.697, 8.5, 9.16], [3.818, 9.607, 10.178], [6.08, 4.318, 9.547], [4.998, 10.371, 14.727], [3.558, 1.579, 7.678], [3.666, 2.724, 5.22], [5.025, 6.156, 14.551], [5.082, 9.869, 9.208], [5.096, 2.067, 17.681], [4.324, 0.111, 5.604], [2.386, 6.914, 5.825], [5.187, 4.408, 6.277], [7.48, 7.823, 7.711], [5.681, 9.647, 13.441], [4.714, 9.126, 6.149], [2.556, 3.998, 7.133], [1.069, 7.104, 17.995], [8.869, 6.379, 11.193], [10.311, 4.893, 14.7], [10.274, 7.205, 11.509], [6.7, 4.818, 6.654], [1.29, 4.928, 7.545], [6.838, 8.582, 13.677], [8.774, 9.708, 8.998], [6.486, 5.668, 23.792], [1.236, 8.422, 22.032], [3.121, 3.126, 18.24], [1.228, 5.695, 21.84], [1.284, 5.298, 15.19], [1.327, 9.82, 18.385], [8.155, 10.038, 17.986], [4.74, 8.424, 22.02], [4.739, 0.449, 21.835], [6.487, 0.418, 23.788], [3.024, 6.715, 16.386], [2.984, 5.67, 23.786], [9.989, 9.542, 22.329], [8.234, 1.705, 23.425], [3.755, 3.87, 16.048], [8.235, 6.954, 23.422], [10.181, 8.508, 18.744], [3.322, 1.79, 19.643], [6.416, 4.936, 16.534], [4.736, 1.707, 23.419], [4.735, 3.173, 22.03], [5.007, 0.803, 19.481], [6.502, 4.587, 20.093], [9.986, 8.107, 23.857], [2.196, 9.035, 16.247], [8.32, 0.637, 19.78], [6.484, 8.11, 23.844], [4.708, 5.972, 19.789], [4.736, 6.959, 23.414], [1.142, 0.292, 14.71], [6.484, 2.859, 23.853], [6.693, 1.928, 19.626], [1.232, 3.17, 22.029], [9.983, 5.665, 23.792], [8.242, 8.419, 22.032], [0.923, 7.254, 15.763], [9.981, 4.289, 22.322], [9.983, 2.857, 23.85], [7.205, 8.373, 16.361], [10.056, 4.564, 20.125], [8.362, 5.965, 19.796], [2.983, 4.29, 22.322], [9.649, 1.994, 19.446], [2.989, 8.109, 23.843], [3.084, 8.202, 17.872], [9.989, 0.417, 23.801], [9.895, 3.259, 18.045], [2.966, 4.565, 20.159], [2.984, 2.858, 23.849], [2.989, 9.542, 22.318], [8.242, 0.443, 21.844], [4.737, 5.694, 21.837], [9.729, 9.726, 20.232], [1.234, 1.706, 23.421], [2.99, 0.418, 23.786], [1.281, 4.065, 18.167], [6.75, 2.378, 14.734], [6.537, 9.82, 20.089], [6.558, 3.6, 18.247], [6.486, 4.29, 22.324], [8.232, 3.166, 22.029], [1.233, 6.956, 23.421], [9.955, 8.857, 16.524], [7.915, 2.413, 17.153], [8.233, 5.693, 21.84], [1.249, 5.707, 19.685], [4.617, 4.571, 18.299], [8.906, 2.217, 13.289], [1.232, 0.447, 21.84], [4.586, 9.619, 18.37], [6.493, 9.542, 22.318], [6.512, 8.428, 18.454], [8.381, 7.51, 18.483], [8.466, 2.051, 15.385], [6.807, 2.212, 12.323], [8.372, 0.152, 15.361], [4.659, 1.804, 15.49], [4.621, 5.514, 16.29], [4.987, 7.091, 17.833], [6.423, 7.093, 19.966], [0.253, 9.771, 12.376], [10.304, 1.492, 16.798], [3.017, 7.148, 19.677], [2.723, 5.006, 12.109], [4.443, 8.661, 12.691], [10.189, 7.037, 20.124], [8.388, 4.617, 18.269], [1.287, 0.254, 16.65], [6.051, 0.288, 12.358], [10.373, 4.342, 13.158], [4.787, 3.118, 12.742], [3.929, 3.915, 11.342], [7.318, 6.727, 14.431], [1.478, 7.788, 14.038], [3.119, 6.747, 13.396], [2.644, 1.515, 16.846]]}, "structure_after_r2SCAN": {"cell_angstrom": [10.5, 10.5, 29.0], "elements": "O O Si O O O O Si O O O Si O O O Si O Si Si O O O O O O O Si O Si Si O O O Si O O Si O Si O Si O O O O Si O O Si O Si O O O O Si O O Si O O Si Si O O Si Si O Si Si O O O O Hf O O O O O O O O O Hf Hf O Hf Hf O O Hf O Hf O O O Hf O Hf Hf O O O O O O Hf Hf O O O Hf Hf O O Hf O Hf O O Hf O O O Hf O O O O Hf Hf O Hf O O O Hf O O O O Hf Hf O Ta Dy O Dy Ta O O O O O O O O O Ta O O O Ta Dy O Dy O", "tags": "100010011000011001001011001001101010111110011001111100111000010011110011221211122212221211122112112121212221221112121211222212211112221121112121111111111111111111111111", "positions_angstrom": [[6.395, 9.085, 9.782], [10.329, 9.98, 5.368], [3.38, 1.358, 6.072], [6.757, 5.049, 8.265], [0.746, 9.198, 9.804], [6.169, 8.656, 5.568], [4.841, 9.188, 7.751], [1.412, 0.221, 12.989], [9.981, 3.466, 15.428], [3.032, 5.545, 5.143], [8.821, 7.913, 5.444], [7.364, 7.682, 6.112], [7.902, 3.769, 6.296], [8.169, 7.373, 10.222], [3.424, 2.191, 10.407], [0.332, 0.782, 6.187], [10.494, 8.426, 7.477], [4.266, 2.046, 9.016], [10.331, 9.633, 8.566], [9.469, 2.91, 8.293], [9.159, 5.074, 10.046], [4.723, 3.605, 8.893], [5.322, 5.116, 10.745], [5.494, 0.978, 9.12], [10.488, 4.592, 6.588], [1.016, 7.548, 5.178], [10.016, 3.818, 9.55], [3.54, 8.05, 5.806], [9.413, 3.357, 6.732], [3.53, 9.244, 11.596], [9.8, 6.103, 14.902], [0.295, 0.471, 7.79], [10.139, 2.787, 10.784], [10.304, 8.426, 5.846], [2.933, -0.075, 12.507], [1.853, 0.997, 5.751], [0.813, 8.434, 11.24], [1.225, 1.771, 12.528], [8.719, 9.278, 16.191], [8.283, 5.823, 12.418], [10.454, 2.732, 12.365], [9.912, 2.078, 5.864], [6.963, 6.157, 5.808], [6.885, 3.145, 10.337], [0.93, 4.497, 9.061], [3.625, 4.202, 5.91], [1.872, 6.428, 7.309], [2.426, 8.046, 11.37], [7.733, 8.466, 9.17], [3.905, 9.738, 10.134], [6.111, 4.29, 9.54], [5.274, 10.148, 14.557], [3.558, 1.579, 7.678], [3.666, 2.724, 5.22], [5.333, 5.946, 14.255], [5.176, 9.885, 9.163], [5.424, 1.915, 17.348], [4.324, 0.111, 5.604], [2.386, 6.914, 5.825], [5.187, 4.408, 6.277], [7.48, 7.823, 7.711], [5.951, 9.454, 13.257], [4.714, 9.126, 6.149], [2.556, 3.998, 7.133], [1.428, 6.906, 17.683], [9.006, 6.316, 11.101], [10.608, 4.713, 14.552], [10.441, 7.097, 11.349], [6.7, 4.818, 6.654], [1.29, 4.928, 7.545], [7.091, 8.373, 13.451], [8.788, 9.7, 9.033], [6.826, 5.486, 23.465], [1.576, 8.24, 21.705], [3.459, 2.959, 17.916], [1.568, 5.512, 21.513], [1.58, 5.146, 15.0], [1.746, 9.592, 18.158], [8.374, 9.9, 17.685], [5.08, 8.242, 21.693], [5.078, 0.266, 21.508], [6.826, 0.236, 23.461], [3.383, 6.636, 15.952], [3.324, 5.487, 23.459], [10.329, 9.36, 22.002], [8.574, 1.522, 23.098], [4.036, 3.725, 15.779], [8.575, 6.771, 23.095], [10.55, 8.311, 18.488], [3.661, 1.628, 19.321], [6.745, 4.806, 16.206], [5.076, 1.524, 23.092], [5.075, 2.99, 21.702], [5.331, 0.64, 19.151], [6.832, 4.427, 19.772], [10.326, 7.924, 23.53], [2.467, 8.904, 15.936], [8.627, 0.483, 19.469], [6.824, 7.927, 23.517], [5.038, 5.806, 19.476], [5.076, 6.776, 23.086], [1.212, 0.224, 14.565], [6.824, 2.677, 23.526], [6.993, 1.774, 19.338], [1.572, 2.987, 21.702], [10.323, 5.482, 23.465], [8.582, 8.236, 21.705], [1.18, 7.105, 15.5], [10.321, 4.106, 21.995], [10.322, 2.675, 23.523], [7.546, 8.174, 16.09], [10.393, 4.389, 19.78], [8.683, 5.807, 19.482], [3.322, 4.108, 21.995], [9.956, 1.856, 19.285], [3.329, 7.926, 23.516], [3.419, 8.048, 17.529], [10.329, 0.234, 23.474], [10.221, 3.106, 17.874], [3.318, 4.398, 19.841], [3.323, 2.676, 23.522], [3.329, 9.359, 21.991], [8.581, 0.261, 21.517], [5.077, 5.511, 21.51], [10.052, 9.57, 19.9], [1.574, 1.523, 23.094], [3.33, 0.235, 23.459], [1.621, 3.893, 17.882], [7.077, 2.178, 14.575], [6.855, 9.652, 19.788], [6.878, 3.435, 17.941], [6.826, 4.108, 21.996], [8.572, 2.983, 21.702], [1.573, 6.773, 23.094], [10.263, 8.701, 16.315], [8.256, 2.216, 16.967], [8.573, 5.511, 21.513], [1.609, 5.528, 19.361], [4.952, 4.409, 17.984], [9.194, 2.033, 13.146], [1.571, 0.264, 21.513], [4.912, 9.44, 18.06], [6.832, 9.359, 21.991], [6.825, 8.27, 18.161], [8.724, 7.377, 18.223], [8.802, 1.844, 15.205], [7.087, 2.047, 12.209], [8.713, -0.046, 15.088], [4.939, 1.67, 15.119], [4.926, 5.353, 16.006], [5.307, 6.911, 17.509], [6.748, 6.93, 19.656], [0.432, 9.64, 12.273], [10.608, 1.277, 16.72], [3.356, 6.98, 19.339], [2.924, 4.756, 12.161], [4.677, 8.515, 12.491], [10.542, 6.846, 19.837], [8.703, 4.473, 17.96], [1.604, 0.1, 16.462], [6.33, 0.135, 12.214], [10.626, 4.2, 13.001], [5.029, 2.852, 12.805], [4.156, 3.699, 11.41], [7.58, 6.535, 14.32], [1.691, 7.628, 13.765], [3.413, 6.617, 13.232], [2.976, 1.349, 16.548]]}, "notes_on_the_results": {"known_limit": "Where our DFT code holds a lanthanide's 4f shell in the core, it uses pslibrary's PAW files with an added f projector. That projector was set by agreement with VASP, so a repeat in VASP isn't wholly independent. "}, "run_times": ["melt and quench of 2 cells with the learned potential PET-MAD, 64 runs (168 atoms): 2,017 to 6,355 s each on 4 vCPUs (AMD EPYC, Intel Xeon).", "r²SCAN relaxation in our DFT code, 128 runs (168 atoms): 111 to 1,017 s each on 16 vCPUs (AMD EPYC, Intel Xeon).", "HSE06 single point in our DFT code, 4 runs (168 atoms): 610 to 1,222 s each on 16 vCPUs (AMD EPYC, Intel Xeon)."]}